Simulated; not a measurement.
{"property": "core-level binding energies and their shifts (XPS)", "surface": "bare Ru(0001)", "species": "SiHCl3 (trichlorosilane), adsorbed whole. 3 of its Cl are each bonded to 1 Ru of the surface.", "structure_from": "r²SCAN+rVV10 in our DFT code relaxed it, after a search with a learned potential. It's the lowest structure found in which the adsorbate stays whole, but the search also met a lower product of a reaction. In that functional it lies at -0.78 eV from the clean slab and the free adsorbate.", "series": ["Core levels after adsorption of the chlorosilanes on bare Ru(0001), changing the number of Cl", "Core levels after adsorption of SiHCl3 on the close-packed faces of bare metals, changing the metal", "Core levels after adsorption of SiHCl3 on the metals, nitrides and oxides that meet in selective deposition, changing the surface", "Core levels after adsorption of SiHCl3 on Ru(0001), changing how the surface is ended"], "slab": "The slab was cut from the bulk crystal, with 4 atomic layers. The lowest 2 are held at the bulk's places. Here its cell has 64 Ru, Si, H and 3 Cl in all, on 1.01 nm², which makes 0.99 of the added species per nm².", "definition": "A binding energy is the energy that takes one electron out of that atom's core shell, with the other electrons relaxed and the nuclei held, as in the main line of an X-ray photoelectron spectrum (XPS). It counts from the Fermi level. For a shift from a gas, the clean face's work function is added. A shift is this line less the other, so that a positive one is a higher binding energy. Its initial-state part is the change in the depth of the shell's Kohn–Sham level without a hole, and its final-state part is the rest, which is negative where the hole is better screened. Satellites, multiplets and vibrations are left out.", "method": "Plane-wave PAW DFT in VASP 6.6.1, in r²SCAN, RPBE and PBEsol, all on that one structure, with a cutoff of 450 eV, real-space projectors, Gaussian smearing of 0.15 eV, a shifted 3×3 mesh, and the Coulomb kernel cut off across the vacuum. The PAW files are Ru, Si_GW, H and Cl_GW. Each energy is the difference of two self-consistent total energies, with and without the hole (ΔSCF). The hole is spherical and has no spin, and the rest of the core is frozen. The runs have no spin. The electron goes to the Fermi level. Our own classical correction, for a charge and its mirror image with the calculated dipole, takes out the repulsion of the hole's periodic images. Charges are Bader's, from critic2, and count the hole's own. They're only a rough guide to a shift, since a hole makes its atom's basin swell, and the border between two atoms of one element moves easily. So a species' gain of Bader electrons overstates what the hole draws from the slab, most of all where its atom is bonded to the surface. A bond here is a distance within about 0.4 Å of the sum of two covalent radii.", "scale": "The calculation gives only differences, so each functional is made to match one measured line of each element, which no shift depends on: Si 2p3/2 at 107.1 eV in SiH4 gas (our estimate from the 107.3 eV that Ozaki et al., 2016 give for Si 2p, which we take for the doublet's centre); Cl 2p3/2 at 207.39 eV in HCl gas (as given by Beach, 1985); Ru 3d5/2 at 280 eV from the Fermi level in ruthenium (as given by the X-Ray Data Booklet).", "known_errors": "Our lab check was on faces of metals, clean and with atoms or small molecules. r²SCAN missed 19 measured shifts of the substrate's own top atoms by 0.07 eV on average, or 20% of their mean size (RPBE by 0.06 eV and PBEsol by 0.06 eV), and by 0.1 at most, and had the right sign in 15 of the 15 of 0.2 eV or more. It missed 34 binding energies by 0.20 eV on average, or 0.05% (RPBE by 0.26 eV and PBEsol by 0.27 eV), and by 0.7 at most. In a change of those from one species or surface to another it missed by 0.29 eV, or 23% of the changes' mean size. That met our own marks. It had no case like this one, with such a species on this sort of substrate, so these values' errors may be larger. On the molecules by which we chose the PAW files, r²SCAN's shifts differed on average from those of all-electron PySCF, whose whole core relaxes, by 0.18 eV for Si (7%; 6 molecules; 0.11 eV in the final-state part alone), 0.09 eV for Cl (3%; 7 molecules; 0.03 eV in the final-state part alone) and 0.34 eV for Ru (5%; 3 molecules; 0.07 eV in the final-state part alone). In tests on Al, Cu or Ru, a line moved by 0.02 eV on average and 0.07 at most with the holes twice as far apart, at the same coverage (6 holes, in PBEsol); by 0.01 eV on average and 0.02 at most with a finer k-mesh (6 holes, in PBEsol); by 0.04 eV on average and 0.14 at most with a cutoff of 600 eV and exact projectors (6 holes, in r²SCAN). At the top of a tall species the holes' distance moved one by 0.11 eV. No thicker slab of a metal was tested. No shift of a surface species from a free molecule was checked against measurements, and such a one also has the error of the face's vacuum level. The lines are for this coverage, and include the field of the species in the other cells. In three PBEsol tests outside metals, a quarter of the coverage moved a line by 0.14 to 0.37 eV, or 14 to 27% of the species' change to the vacuum level. A line also depends on its structure: bonds 0.02 Å shorter moved one molecule's Hf 4f by 0.22 eV.", "substrate": {"about": "Its own lines are of a hole in a supercell of 96 atoms of the bulk crystal, at the slab's calculated lattice. The scales' crystals have lattices of their own, so even a pure metal's line can differ a little from the one that sets its scale.", "binding_energy_eV": {"Ru 3d5/2": {"r²SCAN": 279.99, "RPBE": 280.0, "PBEsol": 279.99}}, "clean_face's_work_function_eV": {"r²SCAN": 5.05, "RPBE": 4.87, "PBEsol": 5.17}, "work_function_with_the_species_in_r²SCAN_eV": 3.79}, "lines": [{"line": "Si 2p3/2", "atom": "Si1", "which_is": "Si in SiHCl3, bonded to H and 3 Cl", "atoms_like_it_with_itself": 1, "bond_lengths_ang": {"H": [1.47], "Cl": [2.04, 2.04, 2.04]}, "height_over_the_clean_face's_outermost_heavy_atom_ang": 3.4, "binding_energy_eV": {"r²SCAN": 103.07, "RPBE": 102.79, "PBEsol": 102.74}, "shifts": [{"from": "free SiHCl3's Si bonded to H and 3 Cl", "eV": {"r²SCAN": -1.43, "RPBE": -1.67, "PBEsol": -1.47}, "initial-state_part_in_r²SCAN_eV": 1.56, "final-state_part_in_r²SCAN_eV": -2.99}], "in_r²SCAN": {"bader_charge_without_and_with_the_hole_e": [2.79, 1.78], "species'_gain_of_bader_electrons_with_the_hole": 0.88, "correction_for_the_hole's_images_already_included_eV": 0.0}}, {"line": "Cl 2p3/2", "atom": "Cl2", "which_is": "Cl in SiHCl3, bonded to Si, and to Ru of the surface", "atoms_like_it_with_itself": 3, "bond_lengths_ang": {"Si": [2.04], "surface Ru": [2.68]}, "height_over_the_clean_face's_outermost_heavy_atom_ang": 2.7, "binding_energy_eV": {"r²SCAN": 200.78, "RPBE": 200.65, "PBEsol": 200.58}, "shifts": [{"from": "free SiHCl3's Cl bonded to Si", "eV": {"r²SCAN": -0.77, "RPBE": -1.0, "PBEsol": -0.84}, "initial-state_part_in_r²SCAN_eV": 1.92, "final-state_part_in_r²SCAN_eV": -2.69}], "in_r²SCAN": {"bader_charge_without_and_with_the_hole_e": [-0.74, -0.15], "species'_gain_of_bader_electrons_with_the_hole": 0.54, "correction_for_the_hole's_images_already_included_eV": -0.02}}, {"line": "Ru 3d5/2", "atom": "Ru3", "which_is": "surface Ru bonded to 9 Ru, and to Cl of the species", "atoms_like_it_with_itself": 3, "bond_lengths_ang": {"Ru": "2.58 to 2.75", "species Cl": [2.68]}, "height_over_the_clean_face's_outermost_heavy_atom_ang": 0.0, "binding_energy_eV": {"r²SCAN": 279.66, "RPBE": 279.67, "PBEsol": 279.71}, "shifts": [{"from": "the substrate's own line", "eV": {"r²SCAN": -0.33, "RPBE": -0.32, "PBEsol": -0.29}, "initial-state_part_in_r²SCAN_eV": -0.27, "final-state_part_in_r²SCAN_eV": -0.06}], "in_r²SCAN": {"bader_charge_without_and_with_the_hole_e": [-0.01, -0.27], "correction_for_the_hole's_images_already_included_eV": 0.0}}], "agreement_of_the_functionals": {"shifts_whose_sign_they_agree_on": 3, "shifts_whose_sign_they_disagree_on": 0, "their_mean_span": "0.17 eV, or 20% of the shifts' mean size"}, "clean_face's_top_atoms'_binding_energies_in_r²SCAN_eV": ["Ru bonded to 9 Ru, 0.0 Å deep: 279.65", "Ru bonded to 12 Ru, 2.0 Å deep: 280.16"], "structure": {"about": "In Å, with z along the outward normal. The atoms with lines are numbered, and the rest of the species and the slab's nearest atoms follow.", "cell_ang": [[10.788, 0.0, 0.0], [-5.394, 9.343, 0.0], [0.0, 0.0, 22.0]], "atoms": ["Si1 0.00 0.00 0.00", "Cl2 -1.67 0.96 -0.69", "Ru3 -1.38 0.79 -3.36", "H 0.00 0.00 1.47", "Cl 0.00 -1.92 -0.70", "Cl 1.66 0.96 -0.70", "Ru -2.70 1.56 -5.44", "Ru 0.00 1.55 -5.43", "Ru -1.34 -0.78 -5.43", "Ru 1.37 0.80 -3.35", "Ru 0.00 -1.59 -3.35", "Ru -4.07 0.78 -3.41", "Ru -2.71 3.14 -3.41", "Ru 0.00 3.15 -3.40", "Ru -2.73 -1.58 -3.40"]}, "run_times": ["the ground state of a slab in VASP, in PBEsol and then RPBE and then r²SCAN (69 atoms): 1,275 s on 16 vCPUs (AMD EPYC).", "a core hole of a slab in VASP, in PBEsol and then RPBE and then r²SCAN, 3 runs (69 atoms): 1,735 to 2,764 s each on 16 vCPUs (AMD EPYC)."]}